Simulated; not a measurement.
{"property": "adsorption energy", "adsorbate": "Hf(OtBu)4", "adsorbate_name": "tetrakis(tert-butoxo)hafnium", "adsorbate_formula": "C16H36HfO4", "surface": "bare Cu₂O(111)", "series": ["Adsorption of compounds of Hf on bare Cu₂O(111), changing the ligands"], "definition": "The energy of the slab with one adsorbate, less those of the relaxed clean slab and the free adsorbate, so that a negative one means binding. It has no zero-point, thermal or spin–orbit term.", "method": "Plane-wave PAW DFT, with a dipole correction and Gaussian smearing of 0.01 eV, extrapolated to none. r²SCAN+rVV10 relaxed the slabs at a cutoff of 570 eV with the Γ point. rev-vdW-DF2, RPBE-D3, HSE06-D3 and ωB97M-V are self-consistent single points on those structures, at 510 eV (570 for ωB97M-V). D3 is the dftd3 library's, with zero damping for RPBE and Becke–Johnson damping for HSE06. The free adsorbate is in a box, at Γ, relaxed from a conformer that the learned potential OrbMol chose. The DFT code's cutoffs are the middle of a smooth edge, and its single points have its search for lower electronic states. The slab's runs have no spin, and that with the adsorbate was tested for a magnetic state.", "slab": "The slab was cut from the bulk crystal, with 4 trilayers, of which the lowest 2 are held. Its back is bare and relaxed. Its cell has 32 O and 64 Cu, and one adsorbate on one side, which is 0.81 per nm².", "search": "The learned potential PET-MAD with D3 and another learned potential proposed poses from 240 starts and 48 further moves. DFT took a few steps in 10 trials, and went on to relax 4. The search was for the whole molecule, and didn't look for its reactions, whose products may lie much lower. Starts were put in contact, so a barrier may lie between the gas and a structure here.", "known_errors": "Against 25 measured energies of small molecules on bare MgO, TiO₂ and ZnO, r²SCAN+rVV10 passed our check. It missed them by 0.12 eV on average (20% of their mean), always binding too strongly, and changes between like cases by 0.08 eV (23%). The other methods' errors in the energies were 9% in rev-vdW-DF2, 17% in RPBE-D3, 24% in HSE06-D3 and 19% in ωB97M-V. None of those adsorbates had Hf, so this case counts as unchecked. In 76 adsorptions of molecules on silicon and, less often, its oxide and nitride, mostly weak ones, the mean differences from our values corrected to CCSD(T) were 8% (0.05 eV) for r²SCAN+rVV10, 10% for rev-vdW-DF2, 12% for ωB97M-V, 15% for RPBE-D3 and 17% for HSE06-D3. In 70 random cases, two searches that were at least as thorough as this one differed by over 0.05 eV in five (by up to 1.2 eV, or about 50%), and in a sixth only one of them found a minimum with the molecule whole. So a lower structure is missed in a few per cent or more. In 25 cases, 1.3 to 2 times the area moved the energy by 0.02 eV on average (1%), and 0.19 at most. In 27 cases on nine crystalline faces, a slab half as thick again moved it by 0.01 eV on average (1%) and 0.08 at most, but on rutile TiO₂(110) the thickness moved it by up to 0.3 eV (12%).", "notes": ["This is the stoichiometric face, whose singly bonded Cu have sunk sideways, 1.6 Å from their sites, and move easily. A face without them may be more stable, and wasn't tried.", "Relaxed again without the adsorbate, the slab ended 0.12 eV below its first form in r²SCAN+rVV10, and the energies count from that lower one. The search was then made again on the lowered slab, and its counts are of that second one."], "adsorption_energy_eV": {"r²SCAN+rVV10": -3.54, "rev-vdW-DF2": -2.72, "RPBE-D3": -3.4, "HSE06-D3": -3.89, "ωB97M-V": -3.98}, "agreement": "The 5 functionals agree on the sign. They span 1.26 eV, or 36% of r²SCAN+rVV10's value.", "log10_of_the_desorption_rate_per_s": {"about": "Only an estimate, which takes the binding energy for the barrier. Its prefactor of 1e16 per second is assumed, and could be off by two or three powers of ten. Each 0.1 eV of error in the energy is about another, and r²SCAN+rVV10 mostly binds too strongly, so the true rate is probably higher, and may lie outside the range. A reaction may come first.", "150 °C": {"r²SCAN+rVV10": -26, "range_over_the_functionals": [-31, -16]}, "300 °C": {"r²SCAN+rVV10": -15, "range_over_the_functionals": [-19, -8]}}, "in_r²SCAN+rVV10": {"geometry": {"about": "A bond here is a distance within 0.4 Å of the sum of two covalent radii, or 0.3 Å with H.", "binding": "Its Hf is bonded to 1 O of the surface; 2 of its O are each bonded to 1 Cu of the surface.", "bonds_to_the_surface": {"adsorbate Hf (which had bonds to 4 O) to surface O (which had bonds to 3 Cu)": {"ang": [2.07], "bond_index_ICOBI": [0.64]}, "adsorbate O (which had bonds to 1 C and 1 Hf) to surface Cu (which had bonds to 1 O)": {"ang": [1.9, 1.91], "bond_index_ICOBI": [0.33, 0.32]}}, "height_of_its_lowest_O_over_the_outermost_O_ang": 1.46, "its_most_changed_bonds_free_and_adsorbed_ang": {"Hf–O": [[1.919, 2.161], [1.919, 2.159], [1.92, 1.953], [1.919, 1.925]], "C–O": [[1.412, 1.468], [1.41, 1.465], [1.412, 1.429], [1.412, 1.424]]}, "largest_move_in_the_slab_but_for_H_ang": {"Cu": 1.18}, "shortest_distance_to_its_periodic_images_ang": 2.62}, "parts_of_the_energy_eV": {"straining_the_slab": 1.23, "straining_the_adsorbate": 2.68, "between_its_periodic_images_without_the_slab": -0.15, "joining_the_two_in_those_shapes": -7.3}, "rVV10's_term_within_the_whole_eV": -1.6, "bader_charges_e": {"net_on_the_adsorbate's_atoms": 0.0, "at_its_closest_bonds_before_and_after": {"adsorbate Hf (which had bonds to 4 O)": [2.64, 2.67], "surface O (which had bonds to 3 Cu)": [-1.07, -1.21], "adsorbate O (which had bonds to 1 C and 1 Hf)": [-1.27, -1.19], "surface Cu (which had bonds to 1 O)": [0.33, 0.59]}}, "dipole_of_the_free_adsorbate_debye": 0.23, "shift_of_the_vacuum_level_on_adsorption_eV": -1.01, "other_relaxed_structures": [{"binding": "Its Hf is bonded to 1 O of the surface; 1 of its O is bonded to 1 Cu of the surface; 1 of its H is bonded to 1 Cu of the surface; 1 of its C is bonded to 1 Cu of the surface.", "closest_bonds": ["adsorbate Hf (which had bonds to 4 O) to surface O (which had bonds to 3 Cu), 2.08 Å", "adsorbate O (which had bonds to 1 C and 1 Hf) to surface Cu (which had bonds to 1 O), 1.88 Å"], "energy_from_the_same_zero_eV": -2.94}], "structure": {"about": "In Å, from the slab's nearest atom, with z along the outward normal.", "cell_ang": [[11.965, 0.0, 0.0], [-5.982, 10.362, 0.0], [0.0, 0.0, 33.0]], "adsorbate": ["Hf 2.61 -0.35 2.19", "C 4.19 -3.84 3.45", "C 2.73 -3.41 3.39", "C 2.02 -3.73 4.70", "C 2.06 -4.12 2.22", "O 2.66 -2.00 3.19", "H 4.27 -4.93 3.52", "H 4.70 -3.53 2.53", "H 4.71 -3.40 4.30", "H 2.47 -3.17 5.52", "H 2.10 -4.80 4.92", "H 0.96 -3.47 4.64", "H 1.03 -3.78 2.07", "H 2.04 -5.20 2.38", "H 2.62 -3.93 1.29", "C 3.19 3.66 2.53", "C 2.49 2.74 3.53", "C 1.04 3.20 3.67", "C 3.19 2.81 4.89", "O 2.54 1.40 3.06", "H 2.62 3.70 1.60", "H 3.25 4.68 2.93", "H 4.20 3.32 2.30", "H 1.02 4.26 3.91", "H 0.51 3.06 2.73", "H 0.52 2.66 4.46", "H 2.75 2.08 5.58", "H 4.26 2.60 4.80", "H 3.07 3.80 5.32", "C 6.39 1.31 2.81", "C 5.75 -0.07 2.88", "C 6.80 -1.14 2.64", "C 5.10 -0.28 4.24", "O 4.74 -0.17 1.82", "H 7.13 1.42 3.61", "H 6.91 1.44 1.86", "H 5.65 2.10 2.90", "H 7.35 -0.96 1.72", "H 6.35 -2.13 2.59", "H 7.53 -1.14 3.46", "H 5.85 -0.12 5.02", "H 4.30 0.43 4.41", "H 4.71 -1.29 4.34", "C 0.06 -0.28 4.22", "C -0.55 -0.44 2.83", "C -1.60 0.63 2.59", "C -1.17 -1.83 2.72", "O 0.49 -0.31 1.81", "H -0.73 -0.36 4.97", "H 0.79 -1.07 4.42", "H 0.54 0.69 4.33", "H -2.11 0.46 1.63", "H -1.15 1.63 2.58", "H -2.37 0.60 3.37", "H -1.93 -1.96 3.49", "H -0.40 -2.59 2.86", "H -1.65 -1.97 1.75"], "nearest_atoms_of_the_slab": ["Cu 0.00 0.00 0.00", "Cu 5.29 0.07 0.01", "O 2.63 -1.15 0.28", "O 8.64 -2.08 0.10", "Cu -1.76 -2.74 -0.50", "O -0.53 3.57 0.65", "Cu 7.34 2.52 -0.25", "Cu -3.26 -0.36 -0.44", "Cu 0.98 3.00 -0.17", "O 5.93 3.43 0.37", "O 2.63 2.35 -0.68", "O -3.18 1.47 -0.65", "Cu 4.38 2.87 -0.38", "Cu 2.69 -5.86 -0.63", "Cu 7.04 -2.73 -0.36", "Cu 1.31 -2.26 -0.46", "Cu 3.98 -2.21 -0.41", "Cu -1.83 2.60 -0.14", "Cu 1.78 5.31 -0.58", "Cu 2.64 0.52 -0.55", "O -0.06 -3.47 -0.64", "Cu 0.07 -5.28 -0.35", "Cu 5.37 -5.16 -0.10", "O 5.35 -3.41 -0.65", "O 2.78 -4.81 -2.20", "O -0.30 0.20 -1.83", "O 5.75 0.15 -1.80"]}}, "orbital_levels_from_the_vacuum_eV": {"about": "A thin slab's edges differ from a thick crystal's, and may be those of either face. An empty level within 1.2 eV of the vacuum is left out.", "r²SCAN+rVV10": {"free_adsorbate": {"highest_filled": -6.15}, "clean_slab_on_the_mesh": {"highest_filled": -5.03, "lowest_empty": -4.17}, "with_the_adsorbate_on_the_mesh": {"highest_filled": -4.0, "lowest_empty": -3.07, "shares_of_those_on_the_adsorbate": [0.01, 0.01]}}, "HSE06": {"free_adsorbate": {"highest_filled": -6.94}, "clean_slab_on_the_mesh": {"highest_filled": -5.62, "lowest_empty": -3.61}, "with_the_adsorbate_on_the_mesh": {"highest_filled": -4.72, "lowest_empty": -2.64, "shares_of_those_on_the_adsorbate": [0.01, 0.01]}}}, "runs_below": "They are those on the slab with its adsorbate, and any that ran out of memory. The references' had like inputs, and are left out with their warnings. The first steps were stopped after six on purpose, which the DFT code can call a failure.", "run_times": ["relaxations with a learned potential, and not DFT, 2 runs (153 atoms): 83 to 85 s each on one shared H100.", "search for poses with the learned potential PET-MAD-S 1.6.0 and D3, 2 runs (153 atoms): 1,823 to 3,034 s each on 16 vCPUs (AMD EPYC, Intel Xeon).", "r²SCAN+rVV10 first steps from several poses in the DFT code, 6 runs (153 atoms): 305 to 980 s each on 8 vCPUs (AMD EPYC, Intel Xeon).", "r²SCAN+rVV10 relaxation, 7 runs (153 atoms): 123 to 2,107 s each on 8 vCPUs (AMD EPYC, Intel Xeon).", "run in the DFT code that needed more memory, 7 runs: 219 to 1,977 s each on 8 vCPUs (AMD EPYC, Intel Xeon).", "r²SCAN+rVV10 single point, 5 runs (153 atoms): 224 to 1,137 s each on 16 vCPUs (AMD EPYC, Intel Xeon).", "rev-vdW-DF2 and RPBE single points (153 atoms): 87 s on 8 vCPUs (AMD EPYC).", "HSE06 single point (153 atoms): 888 s on 8 vCPUs (AMD EPYC).", "ωB97M-V single point (153 atoms): 1,646 s on 16 vCPUs (AMD EPYC)."]}